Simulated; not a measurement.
{"formula": "ZnBe2Se3", "space_group": "Cc", "property": "point defect", "of": {"defect": "V on Zn's site"}, "method": {"name": "r²SCAN supercell at one k-point, searched from several starting structures in PBEsol, corrected for its size, and set against HSE06's band edges", "program": "VASP 6.6.1, with our DFT code for the band edges and the permittivity, and pydefect 0.10.1 for the correction", "known_error": "Twenty-nine levels of Ti to Cu, nearly all in tetrahedral semiconductors, were 0.2 eV from measured ones on average, but both in gaps of over 3.5 eV were 0.8 too high; formation energies were 0.5 eV off for Schottky and Frenkel pairs, nearly all in halides, and a like calculation of neutral oxygen vacancies was 0.8 eV off."}, "notes": ["Charges from +3 to −3 were calculated, in a supercell of 48 atoms whose images lie 9.9 Å apart. There, at one mean-value k-point, away from Γ, VASP relaxed 42 defect structures with PBEsol, and then, with r²SCAN, the best at each charge that the defect held. A relaxation stops, often at its first step in the second functional, once it is predicted to gain under 4 meV more in the first or 8 meV in the second, and that gain is counted. One that runs out of steps may have up to 50 meV left. The size correction (after Kumagai and Oba) uses a static permittivity of 8.2 to 8.3 by axis.", "Where V has a partly filled d or f shell, its levels are less sure, since r²SCAN misplaces such a shell.", "The remaining notes are on the crystal's structure and ground state.", "The gap in r²SCAN is typically 20 to 30% too narrow, by our tests."], "caution": "Some of these results are doubtful; see the notes after them.", "structure": {"cell": {"a": 6.517, "b": 11.322, "c": 6.505, "beta": 109.1}, "sites": [["Zn", "4a", 0, 0.0863, 0], ["Be", "4a", -0.0002, 0.4167, 0.0014], ["Be", "4a", 0.002, 0.2543, 0.502], ["Se", "4a", 0.1047, 0.4183, 0.3682], ["Se", "4a", 0.1349, 0.2621, 0.8701], ["Se", "4a", 0.1394, 0.0951, 0.3934]], "relaxed_in": "r²SCAN", "starting_structure": "a calculated one from the Alexandria database"}, "values": {"host_band_gap_eV": 3.53, "stable_charges": [1, 0, -1], "transition_levels": [{"charges": "+1/0", "above_valence_band_eV": 1.4, "below_conduction_band_eV": 2.14}, {"charges": "0/-1", "above_valence_band_eV": 3.14, "below_conduction_band_eV": 0.39}], "formation_energy_with_fermi_level_at_valence_band_top_eV": {"+2": 0.44, "+1": 0.0, "0": 1.4, "-1": 4.54, "-2": 8.59, "-3": 12.38}, "formation_energy_with_fermi_level_in_mid_gap_eV": 1.4, "growth_for_these_energies": {"favours_the_defect": "most", "chemical_potentials_from_elements_at_0_K_eV": {"V": -0.42, "Zn": 0.0}, "in_equilibrium_with": ["the phases into which the crystal would decompose, in its place", "solid ZnSe from the Materials Project", "solid VSe from the Materials Project"]}, "unpaired_electrons": {"+1": 2, "0": 3, "-1": 4}, "capture_of_a_carrier": {"charge_before": 1, "captures": "electron", "zero_phonon_line_eV": 2.14, "relaxation_energy_eV": 0.36, "mean_phonon_energy_meV": 38, "huang_rhys_factor": 9.4, "classical_barrier_to_nonradiative_capture_eV": 2.2, "emission_peak_if_radiative_eV": 1.78, "emission_width_at_300_K_eV": 0.35}}, "ground_state": {"method": "r²SCAN", "program": "our DFT code", "energy_above_hull_meV_per_atom": 14, "magnetic_order": "none"}, "notes_on_the_results": {"notes": ["Aligned by the mean electrostatic potential, HSE06's valence-band top lies 0.33 eV below r²SCAN's, and its conduction-band bottom 0.08 eV above r²SCAN's, whose gap is 3.12 eV with the supercell's settings. Unless it is said below, a deep level stays put while those edges move, so its depth changes by that edge's shift.", "At a charge of +1, with two unpaired electrons and 89% of the atoms' spin on one V, it has 4 Se at 2.41 to 2.45 Å, where Zn had 4 Se at 2.43 Å. At a charge of 0, with three unpaired electrons and 94% of the atoms' spin on one V, it has 4 Se at 2.48 to 2.52 Å, where Zn had 4 Se at 2.43 Å. At a charge of −1, with four unpaired electrons and 92% of the atoms' spin on one V, it has 4 Se at 2.52 to 2.55 Å, where Zn had 4 Se at 2.43 Å.", "These energies put the crystal 14 meV per atom above its competing phases of other formulas, which is within the functional's error, so it is taken as level with them, which narrows the chemical potentials' range or fixes them.", "At a charge of +1 the defect can capture an electron from the conduction-band bottom, which frees 2.14 eV. The atoms then move, by 2.9 amu^½ Å in mass-weighted distance, and give 0.36 eV to phonons, so the emission peaks at 1.78 eV. Of that relaxation, 0.10 eV is the correction for the cell's size, mostly for the ions' polarisation beyond it. The motion and its forces are only those within the cell. By the forces that set off that motion, the phonons' mean energy is 38 meV, and so the Huang–Rhys factor is 9.4. That makes the band 0.28 eV wide at half its height in the cold, and 0.35 eV at 300 K. The two states' parabolas cross 2.2 eV up, which is the classical barrier to capture without light. Any error in HSE06's gap passes into these energies. Stiff modes rule the phonons' mean energy, so the Huang–Rhys factor is a lower bound. This isn't the light of a transition within V's own d or f shells, which wasn't calculated. In our tests in GaN, this method's emission peaks were 0.15 to 0.9 eV too low.", "With the Fermi level at the valence-band top, the formation energy is 1.26 eV at a charge of +3. By these runs that charge is never stable, and in a larger cell the defect may not keep it.", "The size correction reaches 1.5 eV, so the energy at a charge of −3 is less sure. Only the nearest neighbours are listed, so longer bonds may be left out. HSE06 often makes so wide a gap too narrow, by a few tenths of an eV or, in the widest, by over 2 eV, so levels may lie further from one edge or both than is given, and one just inside the true gap may be missed. The edges' error also passes into the formation energies of charged states, and of those with a shallow or localised carrier."]}, "run_times": {"this_property": ["Our DFT code, r²SCAN single point (12 atoms, 36 k-points): 9 s on 4 vCPUs (Intel Xeon 6975P-C).", "Our DFT code, HSE06 single point with band energies (12 atoms, 3×3×3 k-mesh, bands at 3 k-points): 64 s on 16 vCPUs (Intel Xeon Platinum 8488C).", "Our DFT code, r²SCAN single point with band energies (12 atoms, 100 k-points, bands at 4 k-points): 15 s on 4 vCPUs (AMD EPYC 9R14).", "Our DFT code, r²SCAN DFPT Γ-point phonons, permittivity and Born charges with their ground state (12 atoms, 36 k-points, further k-points of its own for the field's response): 31 s on 16 vCPUs (AMD EPYC).", "pydefect, finite-size charge corrections, 45 runs: 1 to 3 s each on 4 vCPUs, summing to 90 s.", "Its runs, timed or not, include those on the perfect crystal, and any on an element, but not those behind its hull of competing phases."]}}